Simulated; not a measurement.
{"formula": "NbCuAl2", "space_group": "P4/mmm", "property": "relaxed structure and formation energy", "method": {"name": "r²SCAN", "program": "dft", "known_error": "On alloys and other crystals with few anions or none in our tests, it missed measured formation enthalpies by 0.05 eV per atom and volumes by 1.5% on average. Its competing phases and elements may have used any of our builds. Put on one zero, their energies agreed within 0.13 meV per atom in nine of ten, but about one magnetic run in fifty ended in another state."}, "notes": ["A learned potential took the relaxation's first steps, and DFT finished it. No distortion of lower symmetry was looked for, except any that an order of spins or orbitals brings, so the crystal may be unstable against one.", "The hull is built from a list of measured and predicted phases of these elements, in the same method. Most of those were relaxed by a learned potential and then loosely by DFT, which in a few left the potential's cell as it was.", "In our tests the cohesive energies of 22 transition metals missed by 0.4 eV per atom on average, and a compound carries its elements' errors in proportion.", "The states at the Fermi level are averaged over about 0.1 eV.", "The formation energy is relative to bcc Nb, fcc Cu and fcc Al.", "Our list of phases has no other structure of this formula, so none was compared."], "structure": {"cell": {"a": 3.961, "c": 3.763}, "sites": [["Nb", "1a", 0, 0, 0], ["Cu", "1c", 0.5, 0.5, 0], ["Al", "2e", 0, 0.5, 0.5]], "relaxed_in": "r²SCAN", "before_relaxation": {"source": "a calculated one from the Alexandria database", "space_group": "P4/mmm", "cell": {"a": 3.987, "c": 3.79}, "sites": [["Nb", "1a", 0, 0, 0], ["Cu", "1c", 0.5, 0.5, 0], ["Al", "2e", 0, 0.5, 0.5]]}}, "values": {"formation_energy_eV_per_atom": -0.39, "energy_above_hull_meV_per_atom": 39, "cohesive_energy_eV_per_atom": 4.77, "band_gap_eV": 0.0, "states_at_fermi_level_per_eV_per_atom": 0.25, "unenhanced_sommerfeld_coefficient_mJ_per_K2_per_mol_of_atoms": 0.59, "density_g_per_cm3": 5.92, "volume_Å3_per_atom": 14.76, "magnetic_order": "none", "dimensions_of_bonding": 3, "is_polar": false, "nearest_neighbours_Å": {"Cu–Al": 2.73, "Nb–Al": 2.73}, "neighbours": {"Nb": "8 Al at 2.73 Å and 4 Cu at 2.80 Å [cuboctahedron]", "Cu": "8 Al at 2.73 Å and 4 Nb at 2.80 Å [cuboctahedron]", "Al": "4 Nb at 2.73 Å, 4 Cu at 2.73 Å and 4 Al at 2.80 Å [cuboctahedron]"}, "shortest_distances_of_other_pairs_Å": {"Nb–Nb": 3.76, "Cu–Cu": 3.76}, "lowest_mixture_of_other_formulas": [{"formula": "Nb2CuAl3", "space_group": "P6_3/mmc", "share_of_atoms": 0.629, "formation_energy_eV_per_atom": -0.482, "structure_is_from": "OQMD"}, {"formula": "Cu9Al4", "space_group": "P-43m", "share_of_atoms": 0.21, "formation_energy_eV_per_atom": -0.23, "structure_is_from": "the Materials Project"}, {"formula": "NbAl3", "space_group": "I4/mmm", "share_of_atoms": 0.161, "formation_energy_eV_per_atom": -0.481, "structure_is_from": "the Materials Project"}], "energy_above_that_mixture_meV_per_atom": 39}, "notes_on_the_results": {"notes": ["The relaxed crystal is itself among the listed phases, one from Alexandria.", "No lower state came from starting with parallel spins."]}, "run_times": {"relaxation_and_ground_state": ["The learned potential PET-MAD, first guess at the structure, which DFT may not use (4 atoms): 12 s on 4 vCPUs (Intel Xeon).", "r²SCAN single point, 4 runs (4 atoms): from 3 s (150 k-points, spin-polarised) to 6 s (588 k-points, spin-polarised, light settings) on 4 vCPUs, summing to 18 s.", "r²SCAN relaxation, 2 runs (4 atoms, 5 steps): 10 s (640 k-points) and 19 s (3,528 k-points) on 4 vCPUs (Intel Xeon).", "r²SCAN single point with band energies (4 atoms, 686 k-points, bands at 333 k-points): 5 s on 4 vCPUs (AMD EPYC 9R45).", "Together these used 4.3 vCPU-minutes."]}}